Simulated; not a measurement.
{"formula": "Fe2SeS", "space_group": "P4mm", "property": "a calculation that gave no result", "of": {"calculation": "a switching path"}, "method": {"name": "a switching path, for the crystal as relaxed in r²SCAN+rVV10", "program": "The DFT code for the ground state"}, "notes": ["The remaining notes are on the crystal's structure and ground state.", "In square sheets of Fe in tetrahedra, r²SCAN gives moments that are too large, and often a gap. Real crystals with such sheets are mostly metals, with smaller moments or, as in FeSe and LiFeAs, no magnetic order.", "r²SCAN+rVV10 can choose the wrong magnetic order, or give one to a crystal that really has none."], "caution": "The crystal's structure or ground state is in some doubt; see the notes after the results.", "structure": {"cell": {"a": 3.865, "c": 5.262}, "sites": [["Fe", "2c", 0.5, 0, 0], ["Se", "1a", 0, 0, 0.277], ["S", "1b", 0.5, 0.5, 0.7658]], "relaxed_in": "r²SCAN+rVV10", "starting_structure": "a calculated one from the Open Quantum Materials Database"}, "ground_state": {"method": "r²SCAN+rVV10", "program": "dft", "energy_above_hull_meV_per_atom": 0, "magnetic_order": "antiferromagnetic"}, "notes_on_the_results": {"notes": ["The polarisation would be the change from a reference, a non-polar structure halfway to the reversed crystal, and each one that DFT was given couldn't be relaxed, or changed too far as it relaxed. The search found only far references, which take a large shear, or a shift of over 1.2 Å for some atom or 0.56 Å as a root mean square. A real crystal may well not switch by so long a route. Of three far references that were found, DFT was given only the nearest two.", "The remaining notes are on the crystal's structure and ground state.", "In its magnetic order, a distortion strains the crystal by up to 2.3%, which is averaged out in the structure that is given."]}, "run_times": {"this_calculation": ["The learned potential PET-OMat, screening of polarisation-switching paths (8 atoms, 3 paths): 13 s on 4 vCPUs (Intel Xeon).", "r²SCAN+rVV10 relaxation, 5 runs (8 atoms, spin-polarised): from 16 s to 29 s (both of those: 256 k-points, 6 steps) on 16 vCPUs (AMD EPYC), summing to 1.8 min.", "r²SCAN+rVV10 single point (8 atoms, 9×9×9 k-mesh, spin-polarised): 13 s on 16 vCPUs (AMD EPYC).", "Together these used 33 vCPU-minutes."]}}